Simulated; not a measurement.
{"guest": "Br", "face": "CsCl-type RuSi(110)", "about": "Br in place of Si, from the face inwards. That bears on whether it gathers at the face of a growing film of RuSi, or is buried in it. The face was cut from the crystal with a = 2.93 Å, with Ru and Si outermost.", "method": "Plane-wave PAW DFT in VASP 6.6.1, with its usual datasets at 450 eV. rev-vdW-DF2 made the structures, from the proposals of the learned potential PET-MAD. RPBE, BEEF-vdW and r²SCAN+rVV10 are single points on those, with all lengths scaled to each one's own lattice. The face is an ideal one, in a small cell with no other defect, and energies are electronic unless they say otherwise. The slab is Ru36Si36, 10.4 Å thick with its lowest 24 atoms held, in a cell of 0.73 nm² by 23.9 Å. Its k-mesh is 3×3 for structures and 4×4 shifted for energies, which are extrapolated from a Gaussian smearing of 0.2 eV, and have a dipole correction. The slab's runs have no spin, and each state was tested for a magnet from one start in rev-vdW-DF2. Against rev-vdW-DF2's, lengths are +0.6% in RPBE, +0.3% in BEEF-vdW, -0.6% in r²SCAN+rVV10. The guest is counted from HBr less ½ H2, in the gas, and the atom that it replaces from solid Si, which needn't be in equilibrium with this compound.", "search": "One Si atom was replaced in each of 3 of its planes. At each site, PET-MAD relaxed 32 starts up to 1.5 Å off the site, and DFT the lowest one or two that stayed within 2.4 Å of it and left the other atoms on theirs. Any structure in which whole planes of the film had slid was set aside, even if lower, since these values are for the unfaulted film. The guest may be lower between the atoms, on top of the face, or where a neighbour has filled the site, none of which is sought here, and nor is any barrier.", "known_errors": ["Our check against measurements, mostly quoted ones, had only lone atoms in pure metals, with no halogen and only two on a lattice site. It added the interstitials' zero-point energies. For the deepest H's energy against the enthalpy of solution in the bulk, in 14 cases (H), rev-vdW-DF2 was off by a mean 0.11 eV (24% of their mean size), and by 21% in the changes between them, which met our mark. The first figure is 42% in RPBE, 52% in BEEF-vdW and 23% in r²SCAN+rVV10. For the face's state against the deepest, beside the enthalpy of segregation, in 15 cases (C, S, Si and H), rev-vdW-DF2 was off by a mean 0.29 eV (23% of their mean size), and by 56% in the changes between them, which missed our mark. The first figure is 25% in RPBE, 25% in BEEF-vdW and 30% in r²SCAN+rVV10. Those on a lattice site were off by 0.70 eV (50%) and 0.75 eV (79%), against measurements that we had marked beforehand as weak.", "In random samples, the differences between a case's states and tops moved by a mean 0.01 eV (1% of their mean size) and at most 0.10 eV, in 174 cases, with two more k-points each way in rev-vdW-DF2. Lone atoms' formation energies then moved by a mean 0.01 eV (1% of their mean size) and at most 0.14 eV, in 171 cases. The Bader charges' grid wasn't tested.", "Our DFT code, a second code with its own datasets, differed on the energies between states and tops by a mean 0.02 eV (1% of their mean size) and at most 0.14 eV, in 122 cases, and in r²SCAN+rVV10 by a mean 0.02 eV (1% of their mean size) and at most 0.15 eV, in 122 cases. It didn't repeat the formation energies.", "On lattice sites, a larger slab moved those differences in rev-vdW-DF2 by a mean 0.11 eV (13% of their mean size) and at most 0.53 eV, in 18 cases, and the formation energies by a mean 0.09 eV (5% of their mean size) and at most 0.59 eV, in 20 cases.", "Between the atoms, a larger slab moved those differences in rev-vdW-DF2 by a mean 0.08 eV (4% of their mean size) and at most 0.37 eV, in 9 cases, and the formation energies by a mean 0.05 eV (4% of their mean size) and at most 0.20 eV, in 9 cases.", "With three times the starts, on the same potential, 1 of 119 states and 1 of 15 tops were new or over 0.05 eV lower."], "sites": [{"site_under_the_outermost_atoms_Å": 0.0, "the_guest_lies": "beside or over the vacancy, rather than in it", "formation_energy_eV": {"rev-vdW-DF2": 0.27, "RPBE": 0.61, "BEEF-vdW": 0.26, "r²SCAN+rVV10": 0.24, "range": "0.37 eV, 107% of their mean size", "signs": "agree"}, "energy_over_that_at_4.2_Å_eV": {"rev-vdW-DF2": -4.45, "RPBE": -4.89, "BEEF-vdW": -4.93, "r²SCAN+rVV10": -5.31, "range": "0.86 eV, 18% of their mean size", "signs": "agree"}, "in_rev-vdW-DF2": {"move_off_the_site_Å": 2.01, "height_over_the_clean_face's_outermost_atoms_Å": 1.7, "nearest_neighbours_Å": {"Ru": [2.58, 2.58]}, "bader_charge_e": -0.36, "largest_move_of_a_film_atom_Å": 0.16, "it_and_its_neighbours_Å": "Br 0.00 0.00 1.70; Ru 1.50 -1.01 -0.14; Ru 0.56 1.73 -0.14"}}, {"site_under_the_outermost_atoms_Å": 2.1, "the_guest_lies": "in the site", "formation_energy_eV": {"rev-vdW-DF2": 4.52, "RPBE": 5.33, "BEEF-vdW": 5.02, "r²SCAN+rVV10": 5.31, "range": "0.81 eV, 16% of their mean size", "signs": "agree"}, "energy_over_that_at_4.2_Å_eV": {"rev-vdW-DF2": -0.2, "RPBE": -0.17, "BEEF-vdW": -0.17, "r²SCAN+rVV10": -0.24, "range": "0.07 eV, 36% of their mean size", "signs": "agree"}, "in_rev-vdW-DF2": {"move_off_the_site_Å": 0.16, "height_over_the_clean_face's_outermost_atoms_Å": -1.94, "nearest_neighbours_Å": {"Ru": [2.39, 2.39, 2.59, 2.59, 2.61, 2.61, 2.78, 2.78]}, "bader_charge_e": -0.12, "largest_move_of_a_film_atom_Å": 0.19, "it_and_its_neighbours_Å": "Br 0.00 0.00 -1.94; Ru 0.49 -1.44 -0.10; Ru -0.52 1.44 -0.10; Ru 2.48 -0.71 -2.18; Ru 1.48 2.12 -2.18; Ru -1.50 -2.12 -2.18; Ru -2.50 0.71 -2.17; Ru 0.49 -1.42 -4.28; Ru -0.51 1.41 -4.28"}}, {"site_under_the_outermost_atoms_Å": 4.2, "the_guest_lies": "in the site", "formation_energy_eV": {"rev-vdW-DF2": 4.72, "RPBE": 5.5, "BEEF-vdW": 5.2, "r²SCAN+rVV10": 5.55, "range": "0.83 eV, 16% of their mean size", "signs": "agree"}, "in_rev-vdW-DF2": {"move_off_the_site_Å": 0.06, "height_over_the_clean_face's_outermost_atoms_Å": -4.16, "nearest_neighbours_Å": {"Ru": [2.52, 2.52, 2.59, 2.59, 2.6, 2.6, 2.64, 2.64], "Si": [2.98, 2.98, 3.01, 3.01, 3.01, 3.01]}, "bader_charge_e": -0.15, "largest_move_of_a_film_atom_Å": 0.1, "it_and_its_neighbours_Å": "Br 0.00 0.00 -4.16; Ru -0.50 1.41 -2.13; Ru 0.49 -1.41 -2.13; Ru 2.50 -0.70 -4.21; Ru -2.50 0.70 -4.21; Ru -1.50 -2.12 -4.22; Ru 1.50 2.12 -4.22; Ru 0.50 -1.41 -6.34; Ru -0.50 1.41 -6.34; Si 0.99 -2.81 -4.18; Si -0.99 2.81 -4.18; Si 1.99 0.70 -2.01; Si -1.99 -0.70 -2.01; Si -1.98 -0.70 -6.32; Si 1.98 0.70 -6.32"}}], "run_times": ["rev-vdW-DF2 single points on a crystal at several volumes in VASP, 2 runs (2 atoms): 370 to 395 s each on 16 vCPUs (AMD EPYC).", "RPBE single points on a crystal at several volumes in VASP, 2 runs (2 atoms): 23 to 31 s each on 16 vCPUs (AMD EPYC).", "BEEF-vdW single points on a crystal at several volumes in VASP, 2 runs (2 atoms): 395 to 431 s each on 16 vCPUs (AMD EPYC).", "r²SCAN+rVV10 single points on a crystal at several volumes in VASP, 2 runs (2 atoms): 89 to 367 s each on 16 vCPUs (AMD EPYC).", "a search with the learned potential PET-MAD, 4 runs (72 atoms): 60 to 61 s each on 16 vCPUs (AMD EPYC, Intel Xeon).", "rev-vdW-DF2 relaxation of a slab in VASP, with the learned potential PET-MAD choosing the steps, 7 runs (72 atoms): 981 to 3,414 s each on 16 vCPUs (AMD EPYC, Intel Xeon).", "rev-vdW-DF2 single point on a slab in VASP, with Bader's charges by critic2, 4 runs (72 atoms): 478 to 757 s each on 16 vCPUs (AMD EPYC, Intel Xeon).", "RPBE, BEEF-vdW and r²SCAN+rVV10 single points on a slab in VASP, 4 runs (72 atoms): 2,927 to 3,955 s each on 16 vCPUs (AMD EPYC).", "rev-vdW-DF2 test for spin in VASP, 4 runs (72 atoms): 1,835 to 4,299 s each on 16 vCPUs (AMD EPYC, Intel Xeon).", "rev-vdW-DF2 relaxation of a molecule, and its single points in four functionals, in VASP, 2 runs (2 atoms): 132 to 145 s each on 16 vCPUs (AMD EPYC)."]}